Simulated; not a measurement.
{"formula": "As2S3", "space_group": "P2_1/c", "property": "sound speeds, the Debye temperature, and rough estimates of the thermal conductivity", "method": {"name": "Christoffel's equation for sound, starting from the crystal as relaxed in optB86b-vdW", "program": "VASP 6.6.1", "run_in": "optB86b-vdW", "by_quantity": ["Debye temperature, longitudinal speed of sound, transverse speed of sound: optB86b-vdW, from the elastic constants"], "in_general": "The elastic constants, from strained cells in the ground state's own method, give the speeds and the Debye temperature. Cahill's model gives the conductivity of a glass, and Slack's formula a rough one for the crystal, with no scattering calculated and the anharmonicity guessed from Poisson's ratio. In our test on 51 measured crystals, with r²SCAN's elastic constants, Slack's was typically off by a factor of 2.6, either way. The ground state's own program gives the stresses. Our own scripts fit the elastic constants to them, and apply the published formulas."}, "structure": {"cell": {"a": 4.135, "b": 9.545, "c": 12.271, "beta": 109.26}, "sites": [["As", "4e", 0.1087, 0.3086, 0.2367], ["As", "4e", 0.3826, 0.1774, 0.0127], ["S", "4e", 0.0691, 0.7043, 0.121], ["S", "4e", 0.1625, 0.0977, 0.1534], ["S", "4e", 0.3925, 0.6184, 0.8997]], "relaxed_in": "optB86b-vdW", "starting_structure": "a measured one from the Crystallography Open Database"}, "values": {"longitudinal_sound_speed_of_a_polycrystal_in_km/s": 3.37, "shear_sound_speed_of_a_polycrystal_in_km/s": 2.04, "Debye_mean_of_the_sound_speeds_in_km/s": 2.09, "highest_sound_speed_in_any_direction_in_km/s": 5.37, "lowest_sound_speed_in_any_direction_in_km/s": 1.22, "acoustic_impedance_of_a_polycrystal_in_MRayl": 12.0, "Debye_temperature_from_the_elastic_constants_in_K": 219, "least_lattice_thermal_conductivity_at_300_K_by_Cahill's_model_in_W/(m_K)": 0.5, "lattice_thermal_conductivity_at_300_K_by_Slack's_formula_in_W/(m_K)": 1.2}, "notes_on_the_results": {"notes": ["Sound, from the elastic constants by VASP's optB86b-vdW: in a polycrystal 3.37 km/s lengthwise and 2.04 in shear, from a bulk modulus of 20.7 GPa, a shear modulus of 14.8 GPa and a density of 3.57 g/cm³. Its acoustic impedance is 12.0 MRayl.", "The three waves' speeds in km/s are 2.90, 2.71 and 1.27 along a; 2.96, 1.95 and 1.22 along b; 5.27, 2.71 and 1.77 along c. Over all directions they range from 1.22 to 5.37.", "Debye temperature: 219 K, from a mean speed of 2.09 km/s, which is over the single crystal's directions and weights the slowest waves most.", "Cahill's model gives 0.50 W/(m K) at 300 K for the conductivity that its lattice would have as a glass, which is roughly the least that it could have.", "Slack's formula gives 1.2 W/(m K) at 300 K, for 20 atoms in the primitive cell and a Grüneisen parameter of 1.33, which is only guessed from Poisson's ratio, 0.21. No scattering of phonons was calculated."]}, "run_times": {"this_calculation": ["The learned potential PET-OMat, finite-difference Hessian to precondition DFT's relaxation, 9 runs (20 atoms): 9 to 13 s each on 4 vCPUs (AMD EPYC), summing to 99 s.", "VASP, optB86b-vdW relaxation in a fixed cell for the elastic constants, 9 runs (20 atoms, 40 k-points): from 3.5 min (2 steps) to 8.5 min (3 steps) on 32 vCPUs (AMD EPYC), summing to 50 min.", "Together these used 27 vCPU-hours."]}}